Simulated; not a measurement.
{"formula": "AcPd4H6", "space_group": "P1", "property": "relaxed structure and formation energy", "method": {"name": "r²SCAN", "program": "dft", "known_error": "On compounds other than oxides and halides in our tests, it missed measured formation enthalpies by 0.06 eV per atom and volumes by 1.6% on average."}, "notes": ["A learned potential took the relaxation's first steps, and DFT finished it. No distortion of lower symmetry was looked for, except any that an order of spins or orbitals brings, so the crystal may be unstable against one.", "The values with spin–orbit coupling rest on a further run, with no atom moved. All the others leave it out.", "The hull is built from a list of measured and predicted phases of these elements, in the same method. Most of those were relaxed by a learned potential and then loosely by DFT, which in a few left the potential's cell as it was.", "In our tests the cohesive energies of 22 transition metals missed by 0.4 eV per atom on average, and a compound carries its elements' errors in proportion.", "The states at the Fermi level are averaged over about 0.1 eV.", "The formation energy leaves out zero-point energy, which matters with so much hydrogen.", "A label such as Pd1 counts that element's sites, in the structure's order.", "The formation energy is relative to fcc Ac, fcc Pd (ferromagnetic in r²SCAN, unlike the real metal; the moments lower that metal by about 10 meV per Pd atom) and H₂ molecules.", "Our list of phases has no other structure of this formula, so none was compared.", "Actinium has no stable isotope, so this crystal is radioactive."], "values": {"formation_energy_eV_per_atom": -0.355, "energy_above_hull_meV_per_atom": 3, "cohesive_energy_eV_per_atom": 3.44, "band_gap_eV": 0.0, "states_at_fermi_level_per_eV_per_atom": 0.12, "unenhanced_sommerfeld_coefficient_mJ_per_K2_per_mol_of_atoms": 0.27, "density_g_per_cm3": 8.83, "volume_Å3_per_atom": 11.27, "magnetic_order": "none", "formation_energy_with_spin_orbit_eV_per_atom": -0.352, "band_gap_with_spin_orbit_eV": 0.0, "states_at_fermi_level_with_spin_orbit_per_eV_per_atom": 0.12, "dimensions_of_bonding": 3, "is_polar": true, "nearest_neighbours_Å": {"Pd–H": 1.74, "Ac–H": 2.63}, "neighbours": {"Ac": "10 H at 2.63 to 3.23 Å and 12 Pd at 3.17 to 3.61 Å", "Pd1": "4 H (3 at 1.76 to 1.83 and 1 at 2.06 Å), 5 Pd at 2.79 to 3.02 Å and 3 Ac (1 at 3.17, 1 at 3.30 and 1 at 3.42 Å)", "Pd2": "5 H at 1.76 to 1.93 Å, 6 Pd at 2.79 to 3.12 Å and 3 Ac (1 at 3.39, 1 at 3.45 and 1 at 3.61 Å)", "Pd3": "4 H at 1.74 to 1.89 Å, 6 Pd at 2.78 to 3.12 Å and 3 Ac (1 at 3.37, 1 at 3.45 and 1 at 3.61 Å)", "Pd4": "5 H at 1.79 to 2.04 Å, 5 Pd at 2.78 to 3.02 Å and 3 Ac (1 at 3.21, 1 at 3.23 and 1 at 3.57 Å) [1 more Pd at 3.44 Å]", "H1": "3 Pd (1 at 1.79, 1 at 1.86 and 1 at 1.93 Å) and 2 Ac at 2.63 and 2.78 Å", "H2": "3 Pd (1 at 1.76, 1 at 1.85 and 1 at 1.87 Å) and 1 Ac at 2.82 Å", "H3": "3 Pd (1 at 1.74, 1 at 1.93 and 1 at 2.06 Å) and 2 Ac at 2.77 and 3.23 Å", "H4": "3 Pd (1 at 1.79 and 2 at 1.83 Å) and 2 Ac at 2.85 and 3.01 Å", "H5": "3 Pd (1 at 1.76, 1 at 1.89 and 1 at 2.04 Å) and 2 Ac at 2.92 and 3.20 Å", "H6": "3 Pd (1 at 1.83, 1 at 1.86 and 1 at 1.87 Å) and 1 Ac at 2.75 Å"}, "lowest_mixture_of_other_formulas": [{"formula": "AcPd5H6", "space_group": "P-1", "share_of_atoms": 0.545, "formation_energy_eV_per_atom": -0.343, "structure_is_by_analogy": true}, {"formula": "AcPdH4", "space_group": "Cmcm", "share_of_atoms": 0.273, "formation_energy_eV_per_atom": -0.556, "structure_is_by_analogy": true}, {"formula": "PdH", "space_group": "F-43m", "share_of_atoms": 0.182, "formation_energy_eV_per_atom": -0.11, "structure_is_from": "OQMD"}], "energy_above_that_mixture_meV_per_atom": 3}, "structure": {"cell": {"a": 5.162, "b": 5.362, "c": 5.265, "alpha": 95.53, "beta": 106.74, "gamma": 113.75}, "sites": [["Ac", "1a", 0, 0, 0], ["Pd", "1a", 0.2408, 0.5594, 0.7973], ["Pd", "1a", 0.441, 0.7261, 0.3738], ["Pd", "1a", 0.5701, 0.2705, 0.6362], ["Pd", "1a", 0.7969, 0.4412, 0.2298], ["H", "1a", 0.0743, 0.5483, 0.0531], ["H", "1a", 0.149, 0.4317, 0.4458], ["H", "1a", 0.4324, 0.9332, 0.6897], ["H", "1a", 0.5107, 0.4202, 0.9283], ["H", "1a", 0.5969, 0.0729, 0.3349], ["H", "1a", 0.718, 0.5972, 0.515]], "relaxed_in": "r²SCAN", "before_relaxation": {"source": "a calculated one from the Alexandria database", "space_group": "P1", "cell": {"a": 5.174, "b": 5.333, "c": 5.336, "alpha": 93.91, "beta": 109.18, "gamma": 113.51}, "sites": [["Ac", "1a", 0, 0, 0], ["Pd", "1a", 0.2419, 0.5671, 0.7905], ["Pd", "1a", 0.4451, 0.7256, 0.3686], ["Pd", "1a", 0.5678, 0.2726, 0.6312], ["Pd", "1a", 0.7943, 0.4355, 0.2265], ["H", "1a", 0.069, 0.54, 0.0407], ["H", "1a", 0.1678, 0.4224, 0.4468], ["H", "1a", 0.4219, 0.9248, 0.675], ["H", "1a", 0.4991, 0.4076, 0.9162], ["H", "1a", 0.604, 0.0805, 0.3365], ["H", "1a", 0.7425, 0.6061, 0.5137]]}}, "notes_on_the_results": {"notes": ["Through its 10 H, Ac shares a face with 1 Pd, edges with 2 Ac and 10 Pd, and corners with 4 Ac and 7 Pd. Through its 4 to 5 H, each Pd shares a face with 0 to 1 Ac, edges with 2 to 3 Ac and 1 to 3 Pd, and corners with 1 to 3 Ac and 4 to 6 Pd (Pd–H–Pd 99 to 170°).", "The PdH in the mixture lies 51 meV per atom below a measured form, which is in space group Fm-3m (COD 1539199).", "No lower state came from starting with parallel spins."]}, "run_times": {"relaxation_and_ground_state": ["The learned potential PET-MAD, first guess at the structure, which DFT may not use (11 atoms): 13 s on 4 vCPUs (AMD EPYC).", "r²SCAN single point (11 atoms, 96 k-points, spin-polarised): 1.8 min on 4 vCPUs (Intel Xeon).", "r²SCAN single point, 4 runs (11 atoms): from 8 s (294 k-points, light settings) to 89 s (294 k-points, spin-polarised, light settings) on 16 vCPUs, summing to 3.4 min.", "r²SCAN relaxation (11 atoms, 7×7×7 k-mesh, 9 steps): 2.5 min on 16 vCPUs (Intel Xeon).", "r²SCAN single point with band energies (11 atoms, 392 k-points, bands at 958 k-points): 1.8 min on 16 vCPUs (Intel Xeon).", "r²SCAN single point with density of states (11 atoms, 180 k-points, 1,440-point k-mesh for the density of states): 38 s on 16 vCPUs (Intel Xeon).", "r²SCAN+SOC single point with density of states (11 atoms, 180 k-points, 1,440-point k-mesh for the density of states): 4.5 min on 16 vCPUs (Intel Xeon).", "Together these used 3.5 vCPU-hours."]}}